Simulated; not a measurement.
{"formula": "LaCo2B2N", "space_group": "I4/mmm", "property": "orbital make-up of the electronic states", "method": {"name": "r²SCAN, with Löwdin's projections of the states", "program": "our DFT code", "known_error": "In our tests on 61 crystals, our DFT code and VASP agreed within 0.05 eV on a centre and 1 point on a share nine times in ten, but another choice of orbitals often changes a share by 10 to 60% of itself, and typically moves a centre by 0.1 eV, or by 0.3 for an early metal's d and 0.7 for a metal's p."}, "notes": ["Our DFT code projects the states on free atoms' orbitals, made orthogonal by Löwdin's method, and our own script averages over energy, so counts and shares are approximate.", "A shell's centre is the mean energy of the middle 80% of its filled states, over all its element's atoms, and its marks are the means around their 10% and 90% points. Its count includes its share of the bonds, so a formally empty shell has one too.", "Energies are from the Fermi level, and states are counted down to −12 eV. A shell may have gaps between its marks, so its centre is a mean and needn't be a level. Weight in a distant band can pull a mark far out, and the centre too.", "Densities of states are of both spins, and are converged to about 5%, except beside narrow peaks and in dips. Those at the Fermi level are averaged over about 0.1 eV, so beside a steep edge they take in its tail.", "The rest of the states lies in shells that aren't named, such as most elements' outer s, or in no orbital, as between the atoms. Most metals' empty p shells aren't projected on, so their neighbours' counts and shares take in part of that weight.", "The d shell of La is wide enough to take in part of the neighbours' states, so its weight in the filled states and at the Fermi level can be too high.", "The f shell of La is empty in the free atom, so its count is mixed in from other states, and its weight in the filled states and at the Fermi level depends much on the projection."], "caution": "Some of these results are doubtful; see the notes after them.", "values": {"filled_shells": {"La 5d": {"electrons_per_atom": 1.8, "centre_eV": -3.29, "lower_mark_eV": -7.7, "upper_mark_eV": -0.8}, "La 4f": {"electrons_per_atom": 0.3, "centre_eV": -2.27, "lower_mark_eV": -6.1, "upper_mark_eV": -0.6}, "Co 3d": {"electrons_per_atom": 7.9, "centre_eV": -1.56, "lower_mark_eV": -3.8, "upper_mark_eV": -0.5}, "B 2p": {"electrons_per_atom": 2.2, "centre_eV": -4.12, "lower_mark_eV": -6.6, "upper_mark_eV": -1.3}, "N 2p": {"electrons_per_atom": 4.0, "centre_eV": -5.43, "lower_mark_eV": -10.1, "upper_mark_eV": -1.3}}, "states_at_the_fermi_level_per_eV_per_atom": 0.19, "mean_states_per_eV_per_atom_in_ranges_from_the_fermi_level": {"−1.5 to 0 eV": 1.17, "−0.3 to 0 eV": 0.35, "0 to 0.3 eV": 0.14, "0 to 1.5 eV": 0.38}, "shares_at_the_fermi_level_percent": {"Co 3d": 51, "La 5d": 18, "B 2p": 17, "N 2p": 5, "La 4f": 2, "the rest": 7}, "states_at_the_fermi_level_per_eV_per_atom_of_its_element": {"La 5d": 0.21, "La 4f": 0.027, "Co 3d": 0.3, "B 2p": 0.098, "N 2p": 0.055}}, "structure": {"cell": {"a": 3.659, "c": 9.879}, "sites": [["La", "2a", 0, 0, 0], ["Co", "4d", 0, 0.5, 0.25], ["B", "4e", 0, 0, 0.3492], ["N", "2b", 0, 0, 0.5]], "relaxed_in": "r²SCAN", "starting_structure": "a calculated one, made by putting other elements into a structure from the Materials Project or the Crystallography Open Database and relaxing it with the learned potential PET-OMat"}, "ground_state": {"method": "r²SCAN", "program": "our DFT code", "energy_above_hull_meV_per_atom": 73, "magnetic_order": "none"}, "notes_on_the_results": {"notes": ["What a shell has below the lowest energy that is counted, as in the 2s bands of N, O and F, is left out, so its count can be short. That limit may run through a band here, so the marks and centres of N 2p may depend on it.", "Within 1.5 eV of the Fermi level the density of states, per eV and atom and averaged over about 0.1 eV, is highest (2.14) at −1.00 eV. It stays above half of that from −1.48 to −0.63 eV. Within 1.5 eV of the Fermi level it is lowest (0.13) at +0.25 eV."]}, "run_times": {"this_property": ["Our DFT code, r²SCAN single point with density of states (6 atoms, 10×10×10 k-mesh, 19×19×19 k-mesh for the density of states): 25 s on 16 vCPUs (Intel Xeon)."]}}